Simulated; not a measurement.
{"formula": "Zr4TiNi", "space_group": "P4/mcc", "property": "magnetic moments under pressure", "method": {"name": "r²SCAN, from cells of slightly less and more volume with the shape and atoms relaxed, at 0 K", "program": "dft", "known_error": "In our tests of r²SCAN on three strongly magnetic metals, the net moment's fall with pressure was within 12% of the measured one in two of them, but three times too small in YFe₂, and in 29 crystals whose d ln m/d ln V was 1 or more, another meta-GGA found no magnetic order in half, and typically differed by a factor of two in the rest."}, "caution": "Some of these results are doubtful; see the notes after them.", "values": {"log_moment_slope_with_log_volume": 1.47, "hydrostatic_bulk_modulus_GPa": 99.8}, "structure": {"cell": {"a": 6.573, "c": 5.608}, "sites": [["Zr", "8m", 0.1795, 0.3532, 0], ["Ti", "2a", 0, 0, 0.25], ["Ni", "2c", 0.5, 0.5, 0.25]], "relaxed_in": "r²SCAN", "starting_structure": "a calculated one from the Alexandria database"}, "ground_state": {"method": "r²SCAN", "program": "dft", "energy_above_hull_meV_per_atom": 121, "magnetic_order": "ferromagnetic", "kind_of_order_is_decided_in_this_method": false}, "notes_on_the_results": {"notes": ["With 2% less and more volume (steps of 0.02 in ln V), and the shape and atoms relaxed, in the same magnetic order, the pressure changes by +2.06 and −1.93 GPa, which is a bulk modulus of 99.8 GPa. Each 1% of volume changes a by 0.28% and c by 0.44%.", "The integral of the spin density's size, which is 0.19 μB per atom, changes by −2.81% when squeezed and by +3.05% when stretched, so d ln m/d ln V is 1.47. The net moment changes by −0.029 and +0.033 μB per formula unit.", "Its elastic constants didn't settle whether the structure is mechanically stable, and these results are for it with its symmetry kept.", "The remaining notes are on the crystal's structure and ground state.", "The magnetic order is undecided, since a rougher run with opposed spins, which are slight within the atomic spheres, ended near or below parallel spins and wasn't followed up. DFT often gives a metal weak moments that the real one lacks, so this one's may not be real."]}, "run_times": {"this_property": ["r²SCAN relaxation in a fixed cell, 5 runs (12 atoms, 360 k-points, spin-polarised): from 38 s (1 step) to 1.9 min (3 steps) on 16 vCPUs (Intel Xeon), summing to 5.4 min."]}}